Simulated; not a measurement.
{"material": "amorphous SiO₂/largely crystalline HfO₂ with an oxide layer of Pm, at 10.9×10¹⁴ cations/cm²", "family": "thinner and thicker dipole layers between amorphous silica and largely crystalline hafnia", "design": {"dopant": "Pm", "codopant": null, "share": 50, "cations": 12}, "added_cations_1e14_per_cm2": {"Pm": 10.88}, "method": "Learned potentials made this structure. NEP89 quenched the two films, and PET-MAD relaxed them, and then, with every mass set to 25 u, melted the middle of the stack at 5000 K, held it at 3200 K for 4.5 ps, cooled it to 1400 K in 9 ps and then to 100 K, and relaxed it. r²SCAN in our DFT code at 500 eV (PAW, Γ point, dipole correction) then relaxed it for up to 12 steps, towards 0.12 eV/Å. Atoms tagged 0 stayed where the potentials put them, and those tagged 2 moved as one body. The undoped stacks' and crystalline oxides' values were calculated beforehand in our DFT code, with the same PAW files. A threshold shift is the vacuum step of a blank, which is the same stack with a layer of HfO₂, less this stack's. The learned potential is poor for open 4f shells, so it melted La in place of Pm, and only the DFT relaxation tells the two apart. There Pm is trivalent, with its 4f electrons held in the core, so their levels are left out of the gap. The blank's layer has as many cations as this one. What HSE06 adds to the blank is taken from a blank with eight. No cell was tested for whether bonds still join the silica to the hafnia.", "check_against_measurements": "At this dose the method failed its check. With La, Al and Y, mean shifts from the blank were 0.37 V off, where predicting no shift gives 0.29, though the three came out in the measured order. From the stack with no layer, which wasn't the check's zero, they were 0.20 V off. The measured values were interpolated or scaled from other doses, and the other elements and quantities are unchecked at this one. No measured shift was compared for Pm.", "limits": "There is no silicon channel, gate metal or fixed charge, and the layer was put at the interface by hand. The potentials have no explicit long-range electrostatics. PET-MAD's energies favour large dipoles more than r²SCAN's do, so it probably exaggerates differences between layers. The slab's free faces can set its gap. The melt's height is fixed by an assumed volume for each oxide, which the added thickness mostly repeats.", "note": "This is one small glass. Its step scatters from glass to glass by 0.6 to 1.2 V, depending on the layer, so only the mean of many is a prediction. A state's shares are as our DFT code divides it among the atoms, and another division would give other shares.", "caution": "Some of these results are doubtful; see the notes after them.", "zero_of_the_shifts": "The blank only adds HfO₂ to HfO₂, which should shift nothing, yet its vacuum step lies 0.41 ± 0.05 V from that of the stack with no layer, for an unknown cause. So the zero of these shifts is unsure by about that much, and those from the blank were mostly more negative than the measured ones.", "threshold_shift_of_all_cells_V": {"mean": -0.833, "standard_error": 0.078, "cells": 128, "mean_from_the_stack_with_no_layer": -0.423}, "r2SCAN": {"vacuum_step_hafnia_less_silica_eV": -0.849, "slab_gap_eV": 4.057, "highest_filled_state_shares": {"Si": 0.01, "O": 0.95, "Hf": 0.01, "Pm": 0.03}, "lowest_empty_state_shares": {"Si": 0.0, "O": 0.39, "Hf": 0.61, "Pm": 0.0}, "threshold_shift_V": -0.775, "largest_force_left_eV_per_angstrom": 0.6, "dopants": {"Pm": {"effective_coordination_number": 5.68, "oxygen_bond_angstrom": 2.382, "share_of_its_oxygens_on_Si": 0.61, "share_of_its_oxygens_on_Hf": 0.43}}, "Si_O_Si_bridges": 36, "oxygens_on_one_Si": 24, "O_O_bonds": 0}, "structure_from_the_learned_potentials": {"cell_angstrom": [10.5, 10.5, 31.0], "elements": "Si Si O O O O Si Si O Si Si Si O O Si O O O O O Si Si Si O Si Si O O Si Si O Si O O O O O Si Si O O O O O O O O O O O Si O Si O O O Si O O O Si O O O O O O O O Si Si O O O O O Hf Hf Hf O O O Hf O O O O O Hf O Hf O Hf O O O O Hf O O Hf O Hf Hf Hf O O Hf Hf O Hf O O O O O Hf O O O O O Hf Hf Hf O Hf O Hf O O O O O O Hf O O O O O Hf O Hf O Pm Pm O O O Pm Pm O O Pm O Pm Pm O O O O O Pm O Pm O O O Pm O Pm O Pm", "tags": "111011101000100000101010100111110001000011100110010010100101111001100101112111111212122221212121122212221112112222121112212121122211112222221121111111111111111111111111111111", "positions_angstrom": [[0.355, 0.686, 10.957], [8.305, 0.896, 9.357], [1.748, 5.847, 9.831], [2.651, 1.291, 7.372], [0.631, 2.261, 10.895], [2.066, 7.588, 13.015], [3.295, 8.664, 12.75], [8.625, 1.405, 6.263], [4.626, 7.987, 13.44], [2.862, 2.906, 7.303], [1.826, 6.92, 8.656], [10.411, 3.842, 6.213], [8.924, 0.426, 19.847], [6.499, 3.457, 7.536], [7.624, 4.631, 7.58], [4.256, 3.054, 6.381], [7.015, 5.874, 6.756], [8.949, 10.359, 5.84], [10.486, 4.565, 12.462], [7.37, 8.236, 5.714], [7.789, 5.491, 15.809], [3.783, 0.12, 7.41], [6.689, 4.787, 12.946], [3.461, 9.398, 6.379], [7.841, 6.146, 10.381], [7.291, 8.768, 8.921], [8.755, 1.414, 7.906], [3.03, 3.361, 16.471], [2.927, 1.828, 17.056], [7.044, 2.024, 11.769], [9.63, 0.199, 9.988], [1.047, 3.883, 13.482], [2.096, 7.242, 5.51], [6.136, 8.044, 8.031], [7.091, 1.838, 5.777], [6.187, 0.28, 14.88], [9.135, 4.276, 7.126], [0.604, 6.722, 5.997], [6.324, 7.329, 6.567], [3.176, 3.6, 8.761], [8.46, 8.773, 13.135], [9.352, 6.241, 10.878], [5.173, 4.66, 13.337], [7.843, 4.937, 9.144], [9.776, 2.42, 5.631], [7.396, 7.7, 10.125], [1.588, 8.426, 9.269], [1.421, 3.504, 6.796], [3.222, 7.095, 7.832], [7.399, 3.288, 12.808], [3.409, 7.758, 6.354], [8.639, 8.682, 7.962], [5.428, 0.33, 16.316], [4.869, 7.239, 5.845], [3.549, 8.733, 11.127], [10.0, 7.893, 5.732], [8.78, 8.806, 6.313], [1.858, 0.167, 10.53], [7.026, 10.352, 9.169], [6.86, 5.556, 11.524], [8.962, 10.307, 13.169], [3.347, 1.951, 18.585], [10.427, 10.5, 12.392], [5.224, 0.85, 7.185], [3.758, 9.966, 8.871], [7.533, 5.663, 14.113], [3.848, 0.772, 16.212], [0.204, 5.249, 5.376], [0.657, 6.54, 7.614], [2.691, 9.386, 9.944], [5.748, 2.313, 6.664], [5.485, 1.964, 11.476], [2.892, 10.102, 13.332], [3.122, 6.373, 18.367], [7.895, 2.502, 25.618], [8.771, 9.637, 17.482], [10.112, 0.489, 18.132], [4.978, 4.224, 21.458], [2.366, 5.969, 20.248], [2.601, 8.252, 15.865], [5.946, 7.385, 19.767], [2.645, 6.007, 25.612], [7.553, 6.067, 20.349], [10.337, 2.505, 25.561], [0.991, 2.485, 21.943], [7.897, 6.001, 25.613], [2.638, 9.506, 25.616], [10.29, 7.758, 23.604], [9.041, 7.754, 25.191], [8.632, 7.808, 20.019], [6.454, 9.502, 24.091], [7.6, 6.991, 16.404], [9.042, 0.751, 25.193], [6.283, 5.992, 21.97], [7.568, 4.249, 23.802], [3.637, 9.338, 18.629], [0.512, 9.497, 21.693], [3.789, 0.753, 25.191], [5.041, 0.752, 23.606], [7.57, 0.75, 23.805], [4.987, 0.875, 21.508], [5.041, 7.751, 23.604], [3.789, 7.755, 25.188], [3.791, 4.254, 25.193], [10.181, 0.947, 21.437], [5.853, 9.466, 21.871], [0.881, 9.433, 18.079], [1.205, 6.007, 24.085], [4.898, 7.638, 21.504], [3.78, 5.869, 21.723], [6.455, 6.001, 24.09], [7.569, 7.754, 23.803], [5.041, 4.253, 23.608], [10.292, 0.753, 23.605], [3.128, 0.404, 20.864], [10.338, 6.006, 25.558], [2.418, 2.502, 20.312], [4.782, 6.404, 16.198], [1.357, 1.359, 16.878], [2.319, 7.758, 23.797], [2.32, 0.757, 23.8], [6.038, 0.868, 19.85], [6.454, 2.499, 24.091], [3.848, 7.928, 17.238], [1.202, 9.507, 24.086], [6.248, 2.558, 21.941], [2.114, 9.48, 19.803], [10.333, 9.507, 25.561], [1.206, 2.506, 24.088], [2.644, 2.506, 25.617], [0.894, 1.038, 19.762], [3.6, 4.23, 19.851], [1.11, 4.206, 19.96], [9.003, 2.59, 21.38], [5.08, 9.502, 25.559], [9.042, 4.251, 25.189], [5.086, 2.502, 25.565], [5.087, 6.006, 25.564], [7.89, 9.503, 25.624], [2.32, 4.256, 23.802], [3.763, 2.613, 21.765], [10.107, 4.294, 21.377], [10.292, 4.252, 23.603], [10.192, 7.59, 21.383], [9.372, 5.204, 16.0], [0.55, 3.72, 16.518], [7.607, 2.573, 19.45], [10.412, 8.131, 15.187], [7.797, 0.787, 12.537], [6.902, 4.253, 16.353], [6.955, 9.45, 19.03], [1.353, 10.018, 14.98], [8.95, 5.979, 21.837], [2.461, 3.657, 12.703], [7.834, 2.013, 15.385], [0.456, 2.714, 14.438], [9.979, 7.635, 17.312], [10.289, 6.868, 13.27], [9.265, 0.323, 14.668], [1.308, 5.132, 14.579], [0.841, 7.395, 19.748], [3.062, 8.021, 20.86], [8.882, 4.675, 19.671], [4.729, 4.595, 17.72], [7.873, 2.125, 10.332], [0.06, 4.421, 10.12], [9.248, 2.19, 17.368], [6.206, 4.494, 19.758], [6.332, 1.363, 17.179], [3.352, 2.563, 10.922], [0.986, 5.995, 21.923], [3.508, 5.937, 14.228], [5.542, 9.242, 16.787], [6.611, 8.381, 14.663]]}, "structure_after_r2SCAN": {"cell_angstrom": [10.5, 10.5, 31.0], "elements": "Si Si O O O O Si Si O Si Si Si O O Si O O O O O Si Si Si O Si Si O O Si Si O Si O O O O O Si Si O O O O O O O O O O O Si O Si O O O Si O O O Si O O O O O O O O Si Si O O O O O Hf Hf Hf O O O Hf O O O O O Hf O Hf O Hf O O O O Hf O O Hf O Hf Hf Hf O O Hf Hf O Hf O O O O O Hf O O O O O Hf Hf Hf O Hf O Hf O O O O O O Hf O O O O O Hf O Hf O Pm Pm O O O Pm Pm O O Pm O Pm Pm O O O O O Pm O Pm O O O Pm O Pm O Pm", "tags": "111011101000100000101010100111110001000011100110010010100101111001100101112111111212122221212121122212221112112222121112212121122211112222221121111111111111111111111111111111", "positions_angstrom": [[0.383, 0.723, 10.898], [8.313, 0.874, 9.349], [1.746, 5.793, 9.785], [2.651, 1.291, 7.372], [0.645, 2.292, 10.663], [2.09, 7.267, 12.642], [3.341, 8.374, 12.58], [8.625, 1.405, 6.263], [4.646, 7.647, 13.254], [2.862, 2.906, 7.303], [1.826, 6.92, 8.656], [10.411, 3.842, 6.213], [8.508, 0.07, 18.994], [6.499, 3.457, 7.536], [7.624, 4.631, 7.58], [4.256, 3.054, 6.381], [7.015, 5.874, 6.756], [8.949, 10.359, 5.84], [10.284, 4.556, 12.135], [7.37, 8.236, 5.714], [7.403, 5.285, 15.622], [3.783, 0.12, 7.41], [6.395, 4.716, 12.699], [3.461, 9.398, 6.379], [7.883, 6.188, 10.307], [7.291, 8.768, 8.921], [8.755, 1.414, 7.906], [2.623, 3.142, 15.807], [2.59, 1.588, 16.324], [6.956, 1.944, 11.674], [9.642, 0.184, 9.964], [0.652, 3.835, 13.305], [2.096, 7.242, 5.51], [6.136, 8.044, 8.031], [7.091, 1.838, 5.777], [6.062, 0.044, 14.37], [9.135, 4.276, 7.126], [0.604, 6.722, 5.997], [6.324, 7.329, 6.567], [3.176, 3.6, 8.761], [8.435, 8.764, 12.909], [9.435, 6.345, 10.608], [4.808, 4.49, 12.612], [7.843, 4.937, 9.144], [9.776, 2.42, 5.631], [7.371, 7.725, 10.133], [1.578, 8.421, 9.272], [1.421, 3.504, 6.796], [3.222, 7.095, 7.832], [7.16, 3.229, 12.734], [3.409, 7.758, 6.354], [8.639, 8.682, 7.962], [5.192, 0.146, 15.737], [4.869, 7.239, 5.845], [3.634, 8.618, 10.988], [10.0, 7.893, 5.732], [8.78, 8.806, 6.313], [1.887, 0.155, 10.556], [7.026, 10.352, 9.169], [6.948, 5.568, 11.441], [8.986, 10.268, 13.117], [3.059, 1.668, 17.85], [10.435, 10.577, 12.356], [5.224, 0.85, 7.185], [3.758, 9.966, 8.871], [7.034, 5.559, 13.99], [3.599, 0.547, 15.555], [0.204, 5.249, 5.376], [0.657, 6.54, 7.614], [2.704, 9.38, 9.937], [5.748, 2.313, 6.664], [5.413, 1.799, 11.34], [2.842, 9.728, 13.244], [2.881, 5.943, 17.731], [7.456, 2.117, 24.784], [8.303, 9.247, 16.762], [9.661, 0.151, 17.206], [4.549, 3.825, 20.676], [1.966, 5.578, 19.477], [2.641, 7.624, 15.35], [5.469, 7.063, 18.881], [2.206, 5.621, 24.778], [7.12, 5.691, 19.502], [9.898, 2.12, 24.727], [0.551, 2.119, 21.109], [7.458, 5.615, 24.779], [2.199, 9.12, 24.782], [9.851, 7.372, 22.77], [8.602, 7.369, 24.357], [8.223, 7.448, 19.233], [6.016, 9.116, 23.257], [7.196, 6.775, 16.261], [8.603, 0.366, 24.359], [5.861, 5.65, 21.124], [7.129, 3.863, 22.968], [3.163, 8.982, 17.808], [0.073, 9.109, 20.863], [3.35, 0.368, 24.357], [4.602, 0.367, 22.772], [7.131, 0.364, 22.971], [4.592, 0.486, 20.67], [4.602, 7.366, 22.77], [3.35, 7.37, 24.354], [3.352, 3.869, 24.359], [9.742, 0.574, 20.568], [5.463, 9.072, 21.05], [0.493, 9.12, 17.23], [0.766, 5.622, 23.251], [4.46, 7.272, 20.673], [3.37, 5.51, 20.947], [6.016, 5.616, 23.256], [7.13, 7.368, 22.969], [4.602, 3.867, 22.774], [9.853, 0.368, 22.771], [2.709, 0.028, 20.039], [9.899, 5.621, 24.724], [2.005, 2.085, 19.543], [4.624, 5.798, 15.711], [1.048, 1.082, 16.166], [1.88, 7.372, 22.963], [1.881, 0.371, 22.966], [5.679, 0.468, 19.056], [6.015, 2.114, 23.257], [3.876, 7.429, 16.765], [0.763, 9.121, 23.252], [5.832, 2.17, 21.122], [1.672, 9.124, 18.981], [9.894, 9.121, 24.727], [0.766, 2.12, 23.254], [2.205, 2.12, 24.783], [0.472, 0.654, 18.917], [3.139, 3.833, 19.158], [0.651, 3.812, 19.03], [8.58, 2.208, 20.528], [4.641, 9.116, 24.725], [8.603, 3.865, 24.355], [4.647, 2.116, 24.731], [4.648, 5.62, 24.73], [7.451, 9.117, 24.79], [1.881, 3.87, 22.968], [3.352, 2.195, 20.999], [9.662, 3.907, 20.512], [9.852, 3.866, 22.769], [9.771, 7.198, 20.57], [9.017, 5.084, 15.832], [0.145, 3.53, 16.252], [7.194, 2.201, 18.632], [10.279, 7.848, 14.783], [7.84, 0.848, 12.535], [6.647, 3.928, 16.08], [6.693, 9.074, 18.369], [1.389, 9.458, 14.894], [8.507, 5.597, 21.001], [2.158, 3.52, 12.735], [7.614, 1.911, 14.88], [-0.262, 2.808, 14.157], [9.551, 7.296, 16.808], [10.375, 6.82, 12.827], [9.202, 0.18, 14.672], [0.941, 5.094, 14.358], [0.397, 6.99, 18.892], [2.613, 7.651, 20.065], [8.438, 4.306, 18.864], [4.357, 4.075, 17.108], [7.843, 2.112, 10.29], [0.026, 4.425, 9.913], [8.902, 2.02, 16.848], [5.781, 4.077, 18.998], [5.986, 1.314, 16.55], [3.374, 2.77, 10.965], [0.546, 5.596, 21.091], [3.227, 5.617, 13.921], [5.338, 9.07, 16.288], [6.597, 8.233, 14.321]]}, "notes_on_the_results": {"known_limit": "Where our DFT code holds a lanthanide's 4f shell in the core, it uses pslibrary's PAW files with an added f projector. That projector was set by agreement with VASP, so a repeat in VASP isn't wholly independent. "}, "run_times": ["melt and quench of 2 cells with the learned potential PET-MAD, 64 runs (174 atoms): 4,081 to 6,000 s each on 4 vCPUs (AMD EPYC).", "r²SCAN relaxation in our DFT code, 128 runs (174 atoms): 169 to 997 s each on 16 vCPUs (AMD EPYC, Intel Xeon).", "HSE06 single point in our DFT code, 4 runs (174 atoms): 548 to 1,548 s each on 16 vCPUs (AMD EPYC, Intel Xeon)."]}